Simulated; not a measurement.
{"formula": "Hg2PaF6", "space_group": "P-31m", "property": "relaxed structure and formation energy", "method": {"name": "r²SCAN", "program": "dft", "known_error": "On layered and molecular crystals in our tests, it missed measured formation enthalpies by 0.09 eV per atom on average, and without dispersion forces made volumes 4% too large. Its competing phases and elements may have used any of our builds. Put on one zero, their energies agreed within 0.13 meV per atom in nine of ten, but about one magnetic run in fifty ended in another state."}, "notes": ["The values with spin–orbit coupling rest on a further run, with no atom moved. All the others leave it out. With Pa to Cm we haven't tested the coupling's effect on the formation energy against measurement, and it can differ much between functionals and between programs.", "The hull is built from a list of measured and predicted phases of these elements, in the same method. Most of those were relaxed by a learned potential and then loosely by DFT, which in a few left the potential's cell as it was.", "In our tests the cohesive energies of Th to Cm missed by up to 1 eV per atom.", "The states at the Fermi level are averaged over about 0.1 eV.", "Our list of phases has no other structure of this formula, so none was compared.", "Few compounds of Pa have been made, so a missing competing phase is likelier than usual.", "Protactinium has no stable isotope, so this crystal is radioactive."], "caution": "Some of these results are doubtful; see the notes after them.", "values": {"formation_energy_eV_per_atom": -2.955, "energy_above_hull_meV_per_atom": 38, "cohesive_energy_eV_per_atom": 4.35, "band_gap_eV": 0.0, "states_at_fermi_level_per_eV_per_atom": 0.07, "unenhanced_sommerfeld_coefficient_mJ_per_K2_per_mol_of_atoms": 0.17, "density_g_per_cm3": 7.7, "volume_Å3_per_atom": 17.87, "magnetic_order": "none", "formation_energy_with_spin_orbit_eV_per_atom": -2.959, "band_gap_with_spin_orbit_eV": 0.0, "states_at_fermi_level_with_spin_orbit_per_eV_per_atom": 0.07, "dimensions_of_bonding": 2, "is_polar": false, "nearest_neighbours_Å": {"Pa–F": 2.1, "Hg–Hg": 2.9}, "neighbours": {"Hg": "3 Hg at 2.90 Å", "Pa": "6 F at 2.10 Å [PaF₆ octahedron, angles 87 to 93°]", "F": "1 Pa at 2.10 Å"}, "lowest_mixture_of_other_formulas": [{"formula": "Hg2PaF7", "space_group": "Cm", "share_of_atoms": 0.556, "formation_energy_eV_per_atom": -2.971, "structure_is_by_analogy": true}, {"formula": "PaF5", "space_group": "I-42d", "share_of_atoms": 0.333, "formation_energy_eV_per_atom": -4.028, "structure_is_from": "our own calculations"}, {"formula": "Hg", "share_of_atoms": 0.111}], "energy_above_that_mixture_meV_per_atom": 38}, "structure": {"cell": {"a": 5.015, "c": 7.385}, "sites": [["Hg", "2c", "1/3", "2/3", 0], ["Pa", "1b", 0, 0, 0.5], ["F", "6k", 0.3322, 0, 0.326]], "relaxed_in": "r²SCAN", "before_relaxation": {"source": "a calculated one from the Alexandria database", "space_group": "P-31m", "cell": {"a": 5.73, "c": 6.533}, "sites": [["Hg", "2c", "1/3", "2/3", 0], ["Pa", "1b", 0, 0, 0.5], ["F", "6k", 0.3001, 0, 0.3131]]}}, "notes_on_the_results": {"notes": ["DFT reaches this structure both by itself and after a learned potential has taken the relaxation's first steps. No distortion of lower symmetry was looked for, except any that an order of spins or orbitals brings, so the crystal may be unstable against one.", "The crystal's relaxation moved far from the starting structure.", "The strongest bonds, judged by their lengths, form layers and separate PaF₆ groups, and the shortest contact between those is F–F at 2.90 Å. That joins two of one kind of part, and not parts of different kinds.", "The formation energy is relative to solid Hg, tetragonal Pa and F₂ molecules.", "No lower state came from starting with parallel spins.", "r²SCAN puts the filled 5f levels of protactinium too high and the empty ones too low, which can close a gap. Such salts are usually insulators, so the real crystal may well have a gap."]}, "run_times": {"relaxation_and_ground_state": ["The learned potential PET-MAD, first guess at the structure, which DFT may not use (9 atoms): 11 s on 4 vCPUs (AMD EPYC).", "r²SCAN single point, 5 runs (9 atoms): from 8 s (144 k-points, light settings) to 13 s (144 k-points, spin-polarised, light settings) on 4 vCPUs (Intel Xeon), summing to 57 s.", "r²SCAN relaxation, 2 runs (9 atoms): 5 s (700 k-points, 2 steps) and 8 s (320 k-points, 6 steps) on 16 vCPUs.", "r²SCAN relaxation, 2 runs (9 atoms, 81 k-points): 15 s (5 steps) and 16 s (6 steps) on 4 vCPUs (Intel Xeon).", "r²SCAN single point with band energies (9 atoms, 294 k-points, bands at 151 k-points): 9 s on 16 vCPUs (Intel Xeon).", "r²SCAN single point with density of states (9 atoms, 144 k-points, 1,152-point k-mesh for the density of states): 17 s on 4 vCPUs (Intel Xeon).", "r²SCAN+SOC single point with density of states (9 atoms, 144 k-points, 1,152-point k-mesh for the density of states): 27 s on 16 vCPUs (Intel Xeon).", "Together these used 21 vCPU-minutes."]}}